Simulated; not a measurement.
{"formula": "Ca3ZrSi2O9", "space_group": "P2_1/c", "property": "point defect", "of": {"defect": "Li on Ca's site", "site": ["Ca", "4e", 0.3646, 0.0788, 0.3871]}, "method": {"name": "DD-RSH-CAM supercell at one k-point, with the atoms held where r²SCAN left them after a search in PBEsol, and corrected for its size", "program": "VASP 6.6.1, with our DFT code for the band gap and the permittivities, and pydefect 0.10.1 for the correction", "known_error": "Four deep acceptors' levels were 0.4 to 1.2 eV deeper than measured."}, "notes": ["Charges from +1 to −1 were calculated, in a supercell of 120 atoms whose images lie 12.6 Å apart. There, at one mean-value k-point, away from Γ, VASP relaxed twelve defect structures with PBEsol, and then, with r²SCAN, the best at each charge that the defect held. A relaxation stops, often at its first step in the second functional, once it is predicted to gain under 4 meV more in the first or 8 meV in the second, and that gain is counted. One that runs out of steps may have up to 50 meV left. The size correction (after Kumagai and Oba) uses a static permittivity of 10.1 to 12.6 by axis. Of three sites it is on the one that is lowest at a charge of −1, by 0.16 and 0.33 eV in PBEsol. Its other charges were started only there, and on another site its levels may differ.", "VASP then ran DD-RSH-CAM on four of the defect's structures and on the perfect cell, with the atoms held. Those are the states that were stable in r²SCAN or might become so, and the hybrid hasn't tested any other charge. The valence-band top is the perfect cell's highest level, moved by r²SCAN's step from its k-point to the true top, and the gap of 8.4 eV is DD-RSH-CAM's by our DFT code. DD-RSH-CAM's share of exact exchange falls from 100% at short range to 32% at long range, which is the inverse of the crystal's electronic permittivity, and is half way between at 0.3 Å. Where a band edge is made of d levels whose shell isn't full, DD-RSH-CAM's gap can be far too wide: by 1 to 3 eV in the monoxides from MnO to NiO (Liu et al., 2020, J. Phys.: Condens. Matter 32, 015502). In our tests it is 0.7 eV too wide in TiO₂, whose shell is empty, and in LiCoO₂, whose cobalt has no moment, it is 6.5 eV where HSE06 gives 4.2.", "This Li has no valence electron left to give once the defect's charge is −1, so at +1 the further holes are on the host's atoms. Only the nearest neighbours are listed, so longer bonds may be left out.", "The remaining notes are on the crystal's structure and ground state.", "The gap in r²SCAN is typically 20 to 30% too narrow, by our tests."], "caution": "Some of these results are doubtful; see the notes after them.", "values": {"host_band_gap_eV": 8.35, "stable_charges": [1, 0, -1], "further_charges_may_be_stable": true, "transition_levels": [{"charges": "+1/0", "above_valence_band_eV": 0.63, "below_conduction_band_eV": 7.72}, {"charges": "0/-1", "above_valence_band_eV": 2.18, "below_conduction_band_eV": 6.17}]}, "structure": {"cell": {"a": 7.374, "b": 10.181, "c": 10.425, "beta": 91.09}, "sites": [["Ca", "4e", 0.1183, 0.1721, 0.0883], ["Ca", "4e", 0.3646, 0.0788, 0.3871], ["Ca", "4e", 0.3732, 0.6955, 0.4003], ["Zr", "4e", 0.1228, 0.5643, 0.1149], ["Si", "4e", 0.1674, 0.6234, 0.6833], ["Si", "4e", 0.4017, 0.1352, 0.809], ["O", "4e", 0.0856, 0.0047, 0.2532], ["O", "4e", 0.095, 0.111, 0.511], ["O", "4e", 0.1063, 0.7363, 0.2436], ["O", "4e", 0.1418, 0.6191, 0.5308], ["O", "4e", 0.3061, 0.5002, 0.2631], ["O", "4e", 0.3425, 0.6083, 0.0154], ["O", "4e", 0.3557, 0.235, 0.2246], ["O", "4e", 0.3792, 0.1679, 0.9585], ["O", "4e", 0.3834, 0.6063, 0.7265]], "relaxed_in": "r²SCAN", "starting_structure": "a measured one from the Crystallography Open Database"}, "ground_state": {"method": "r²SCAN", "program": "our DFT code", "energy_above_hull_meV_per_atom": 0, "magnetic_order": "none"}, "notes_on_the_results": {"notes": ["As the Fermi level rises through the gap, the defect's charge goes from +1 to 0, then −1. (+1/0) lies 0.63 eV above the valence-band top and 7.72 eV below the conduction-band bottom. (0/−1) lies 2.18 eV above the valence-band top and 6.17 eV below the conduction-band bottom.", "Counting from the valence-band top, the study from r²SCAN's energies, in HSE06's gap of 6.3 eV, has (0/−1) at 1.46 eV. That puts (0/−1) 4.87 eV below HSE06's conduction-band bottom. That study's energy at a charge of 0 isn't plain r²SCAN's, whose self-interaction tends to spread a carrier. The trapped hole's energy is taken from its orbital, as calculated in the same structure without that carrier.", "At a charge of −1, it has 5 O at 2.13 to 2.30 Å, where Ca had 7 O at 2.32 to 2.69 Å (of which 2 O are now 3.04 to 3.35 Å away), and lies 0.5 Å off the site. At a charge of 0, with one unpaired electron and 82% of the atoms' spin on one O, it has 5 O at 2.15 to 2.31 Å, where Ca had 7 O at 2.32 to 2.69 Å (of which 2 O are now 3.04 to 3.33 Å away), and lies 0.6 Å off the site. At a charge of +1, it has 5 O at 1.98 to 2.37 Å, where Ca had 7 O at 2.32 to 2.69 Å (of which 2 O are now 2.98 to 3.01 Å away), and lies 0.6 Å off the site, and one O atom has moved 1.1 Å off its site.", "At a charge of 0, DD-RSH-CAM leaves a force of 1.7 eV/Å, net of any in the perfect cell, on an atom, so that state might gain up to some tenths of an eV by relaxing. With self-interaction taken out, the study in r²SCAN traps a hole 1.46 eV from the valence-band top, at a charge of 0. Methods can differ by half an eV or more on such a carrier, even on one structure.", "No starting structure put a second hole into the first one's distortion, so a state with two may lie lower than any here, which would deepen its level or add one.", "In the study in r²SCAN, the last hole at a charge of +1 is bound hardly more deeply, if at all, than one that traps itself in the perfect crystal, which gains 0.93 eV with its self-interaction avoided. So it may belong or pass to the host, and that charge may not be stable."]}, "run_times": {"this_property": ["Our DFT code, r²SCAN DFPT permittivity and Born charges with their ground state (60 atoms, 12 k-points, further k-points of its own for the field's response): 42 s on 16 vCPUs (AMD EPYC).", "Our DFT code, RPA@r²SCAN dielectric matrix at one q-point with its ground state (60 atoms, 2 k-points, 3,264 empty bands, 100 eV screening cutoff): 8.1 min on 16 vCPUs (AMD EPYC).", "Our DFT code, DD-RSH-CAM single point (60 atoms, 12 k-points): 5.3 min on 32 vCPUs (AMD EPYC).", "Our DFT code, DD-RSH-CAM's screened stand-in single point with band energies (60 atoms, 12 k-points, bands at 4 k-points): 7.5 min on 32 vCPUs (AMD EPYC).", "Our DFT code, r²SCAN single point (60 atoms, 12 k-points): 11 s on 16 vCPUs (AMD EPYC).", "Our DFT code, HSE06 single point with band energies (60 atoms, 12 k-points, bands at 4 k-points): 5.7 min on 32 vCPUs (AMD EPYC).", "Our DFT code, r²SCAN single point with band energies (60 atoms, 36 k-points, bands at 4 k-points): 20 s on 16 vCPUs (AMD EPYC).", "Our DFT code, r²SCAN DFPT Γ-point phonons, permittivity and Born charges with their ground state (60 atoms, 12 k-points, further k-points of its own for the field's response): 5.7 min on 16 vCPUs (AMD EPYC).", "pydefect, finite-size charge corrections, 24 runs: 2 to 5 s each on 4 vCPUs, summing to 71 s.", "Its runs, timed or not, include those on the perfect crystal, and the semilocal search for the defect's structures."]}}